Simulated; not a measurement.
{"formula": "AgGaSe2", "space_group": "I-42d", "property": "the band gap in LAK, TASK, mTASK or HLE17, semilocal stand-ins for a hybrid", "method": {"name": "a meta-GGA made for gaps, starting from the crystal as relaxed in r²SCAN", "program": "VASP 6.6.1", "settings": {"functional": "LAK"}, "run_in": "LAK", "in_general": "Each meta-GGA is self-consistent on the ground state's structure and magnetic order, without spin–orbit coupling. In our tests against measured gaps, mean errors for s–p semiconductors and wide-gap insulators were: TASK +0.1 and −0.5 eV, mTASK +0.4 and +0.5, LAK −0.2 and −2.4, HLE17 −0.3 and −1.7, and r²SCAN −0.6 and −2.5. All were low for oxides with empty d shells, and TASK averaged −0.7 in oxides and fluorides. VASP gives the levels, and our own scripts find the band edges. Any check in GPAW calls Libxc through a wrapper of our own for LAK and HLE17, and makes some of its PAW files afresh."}, "structure": {"cell": {"a": 6.016, "c": 10.995}, "sites": [["Ag", "4a", 0, 0, 0], ["Ga", "4b", 0, 0, 0.5], ["Se", "8d", 0.2823, 0.25, 0.125]], "relaxed_in": "r²SCAN", "starting_structure": "a measured one from the Crystallography Open Database"}, "values": {"band_gap_in_LAK_in_eV": 1.25, "excess_of_the_least_direct_gap_over_the_band_gap_in_LAK_in_eV": 0}, "notes_on_the_results": {"notes": ["Band gap in LAK, by VASP, on the structure that r²SCAN gave: 1.25 eV, direct, at Γ.", "Band gap in r²SCAN itself, by our DFT code in the ground state: 0.84 eV, direct, at Γ."]}, "run_times": {"this_calculation": ["VASP, LAK ground state and band-edge search (8 atoms, 5×5×5 k-mesh): 2.8 min on 16 vCPUs (AMD EPYC)."]}}